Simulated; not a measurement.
{"formula": "CeTe2Br2", "space_group": "C2/m", "property": "relaxed structure and formation energy", "method": {"name": "r²SCAN+rVV10", "program": "dft", "known_error": "On layered crystals in our tests, it missed measured formation enthalpies by 0.08 eV per atom and volumes by 1.9% on average. Its competing phases and elements may have used any of our builds. Put on one zero, their energies agreed within 0.13 meV per atom in nine of ten, but about one magnetic run in fifty ended in another state."}, "notes": ["The values with spin–orbit coupling rest on a further run, with no atom moved and the spins started along c. All the others leave it out.", "The hull is built from a list of measured and predicted phases of these elements, in the same method. Most of those were relaxed by a learned potential and then loosely by DFT, which in a few left the potential's cell as it was.", "A label such as Te1 counts that element's sites, in the structure's order.", "The formation energy is relative to fcc Ce, trigonal Te and solid Br₂.", "Our list of phases has no other structure of this formula, so none was compared.", "r²SCAN leaves the 4f electron of trivalent Ce at the Fermi level, which can make an insulator a metal. A partly filled 4f shell has several states in r²SCAN, and a calculation can end in one that is up to 0.1 eV per atom above the lowest.", "Its gap is called direct or indirect in the zone of the magnetic cell, which is twice as large as the crystal's primitive cell and folds its bands.", "Beside the open 4f shell of trivalent Ce, Eu or Yb, the gap in r²SCAN+rVV10 usually opens at the 4f levels, and was 4 to 8 times too narrow in our tests on five oxides.", "r²SCAN+rVV10 can choose the wrong magnetic order, or give one to a crystal that really has none.", "The moment on Ce is the spin alone, without the orbital moment, which opposes the spin and is usually larger."], "caution": "Some of these results are doubtful; see the notes after them.", "structure": {"cell": {"a": 7.276, "b": 14.57, "c": 7.315, "beta": 115.4}, "sites": [["Ce", "4g", 0, 0.1576, 0], ["Te", "4i", 0.1392, 0, 0.3515], ["Te", "4i", 0.3519, 0, 0.1304], ["Br", "8j", 0.2871, 0.2901, 0.2528]], "relaxed_in": "r²SCAN+rVV10", "before_relaxation": {"source": "a calculated one from the Alexandria database", "space_group": "C2/m", "cell": {"a": 7.498, "b": 14.512, "c": 7.846, "beta": 99.01}, "sites": [["Ce", "4g", 0, 0.1616, 0], ["Te", "4i", 0.0495, 0, 0.2951], ["Te", "4i", 0.3016, 0, 0.0788], ["Br", "8j", 0.2474, 0.2768, 0.2314]]}}, "values": {"formation_energy_eV_per_atom": -1.362, "energy_above_hull_meV_per_atom": 116, "cohesive_energy_eV_per_atom": 3.83, "band_gap_eV": 0.19, "gap_is_direct": false, "least_direct_gap_eV": 0.23, "density_g_per_cm3": 5.26, "volume_Å3_per_atom": 35.03, "magnetic_order": "antiferromagnetic", "kind_of_order_is_decided_in_this_method": false, "net_moment_μB_per_formula_unit": 0.0, "formation_energy_with_spin_orbit_eV_per_atom": -1.365, "band_gap_with_spin_orbit_eV": 0.19, "dimensions_of_bonding": 2, "is_polar": false, "nearest_neighbours_Å": {"Te–Te": 2.68, "Ce–Br": 2.86}, "neighbours": {"Ce": "4 Br (2 at 2.86 and 2 at 2.98 Å) and 4 Te (2 at 3.26 and 2 at 3.27 Å)", "Te1": "1 Te at 2.68 Å and 2 Ce at 3.27 Å", "Te2": "1 Te at 2.68 Å and 2 Ce at 3.26 Å", "Br": "2 Ce at 2.86 and 2.98 Å (102° apart)"}, "lowest_mixture_of_other_formulas": [{"formula": "CeBr3", "space_group": "P6_3/m", "share_of_atoms": 0.533, "formation_energy_eV_per_atom": -2.185, "structure_is_from": "the Materials Project"}, {"formula": "CeTe3", "space_group": "Cmcm", "share_of_atoms": 0.267, "formation_energy_eV_per_atom": -1.173, "structure_is_from": "the Materials Project"}, {"formula": "Te", "share_of_atoms": 0.2}], "energy_above_that_mixture_meV_per_atom": 116}, "notes_on_the_results": {"notes": ["DFT reaches this structure both by itself and after a learned potential has taken the relaxation's first steps. No distortion of lower symmetry was looked for, except any that an order of spins or orbitals brings, so the crystal may be unstable against one.", "The crystal's relaxation moved far from the starting structure.", "Through its 4 Te and 4 Br, Ce shares a face with 1 Ce, and edges with 2 Ce.", "The strongest bonds, judged by their lengths, form layers, and the shortest contact between those is Te–Te at 3.55 Å.", "The magnetic order is undecided, since the states that were compared may fill their orbitals differently.", "Spin–orbit coupling changes the gap by at most a third, and on average narrows the direct gaps by under a third of the least one, so the bands are taken not to be inverted by it."]}, "run_times": {"relaxation_and_ground_state": ["The learned potential PET-MAD, first guess at the structure, which DFT may not use (10 atoms): 13 s on 4 vCPUs (Intel Xeon).", "r²SCAN+rVV10 single point, 3 runs (10 atoms): from 23 s (108 k-points, light settings) to 35 s (3×3×3 k-mesh, spin-polarised) on 4 vCPUs (Intel Xeon), summing to 88 s.", "r²SCAN+rVV10 single point, 17 runs (spin-polarised, light settings): from 7 s (10 atoms, 150 k-points) to 59 s (40 atoms, 48 k-points) on 16 vCPUs, summing to 7.7 min.", "r²SCAN+rVV10 relaxation, 4 runs (10 atoms, spin-polarised): from 57 s (48 k-points, 5 steps) to 10 min (7×7×7 k-mesh, 7 steps) on 16 vCPUs, summing to 28 min.", "r²SCAN+rVV10 relaxation, 5 runs (spin-polarised): from 24 s (10 atoms, 36 k-points, 14 steps) to 1.9 min (20 atoms, 30 k-points, 8 steps) on 16 vCPUs, summing to 7.3 min.", "r²SCAN+rVV10 single point, 8 runs (spin-polarised, light settings): from 48 s (10 atoms, 144 k-points) to 3.8 min (20 atoms, 75 k-points) on 16 vCPUs (Intel Xeon), summing to 14 min.", "r²SCAN+rVV10 single point with band energies, 4 runs (20 atoms, spin-polarised): from 74 s (24 k-points, bands at 14 k-points) to 2.6 min (160 k-points, bands at 72 k-points) on 16 vCPUs (Intel Xeon), summing to 8.0 min.", "r²SCAN+rVV10+SOC single point with band energies, 2 runs (20 atoms, 24 k-points): 67 s (with a search for the band edges over many further k-points) and 1.8 min (bands at 14 k-points) on 16 vCPUs (Intel Xeon).", "Together these used 18 vCPU-hours."]}}